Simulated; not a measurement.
{"material": "amorphous Si₇₅Zr₂₅ oxynitride with 40% N", "nominal_atomic_percent": {"N": 25.0, "O": 37.5, "Si": 28.13, "Zr": 9.38}, "how_its_cells_were_made": "The learned potential PET-MAD-S 1.6 cooled 6 melts of about 96 atoms (starting temperature 4000 to 4300 K) at 88 to 96 K/ps, with its pressure corrected to DFT's, to 45% of their starting temperature, and then to 300 K in a few ps. VASP, in r²SCAN+rVV10 without spin, then relaxed each glass's atoms and volume at 0 K. Springs kept the hot anions from pairing. So fast a quench leaves more disorder than a real glass has, and the composition may really crystallise or unmix.", "cell": "Number 5 of 6. One cell's values scatter about the glass's.", "atoms_in_the_cell": {"N": 24, "O": 36, "Si": 27, "Zr": 9}, "structure": {"method": "A learned potential's quench, last relaxed in r²SCAN+rVV10 by our DFT code.", "cubic_cell_side_angstrom": 10.614, "positions_angstrom": {"N": [[3.79, 9.23, 2.82], [2.11, 6.5, 9.56], [4.33, 5.52, 9.22], [2.24, 3.69, 5.49], [9.64, 3.92, 4.4], [7.31, 7.32, 1.57], [0.73, 1.78, 7.71], [10.21, 4.48, 6.96], [4.58, 7.13, 0.94], [3.05, 5.59, 3.88], [4.41, 9.61, 5.56], [8.03, 8.68, 6.26], [2.31, 1.27, 9.74], [6.55, 9.08, 3.75], [10.28, 7.83, 7.93], [6.6, 0.52, 5.61], [2.72, 6.27, 6.72], [9.7, 2.7, 1.76], [0.77, 8.87, 4.43], [0.83, 1.1, 4.33], [0.59, 6.27, 4.97], [7.05, 5.09, 8.31], [9.14, 1.7, 6.56], [2.7, 8.92, 7.37]], "O": [[2.43, 3.89, 8.31], [8.77, 3.12, 9.78], [6.22, 5.04, 0.38], [5.19, 7.68, 7.39], [9.8, 6.79, 0.45], [8.34, 5.89, 5.5], [7.04, 1.66, 8.02], [4.86, 3.91, 4.42], [10.23, 1.02, 10.48], [5.92, 5.7, 5.47], [5.77, 5.69, 2.96], [2.85, 2.63, 3.06], [3.99, 1.53, 4.99], [7.37, 2.51, 3.55], [1.12, 9.57, 9.82], [0.7, 3.36, 10.11], [8.39, 9.88, 1.84], [5.26, 0.53, 9.8], [0.79, 4.64, 2.49], [2.97, 5.13, 1.14], [3.53, 9.26, 10.6], [4.57, 1.0, 7.51], [8.7, 5.13, 2.3], [4.27, 0.99, 1.64], [1.4, 0.15, 1.57], [5.85, 9.55, 1.15], [0.06, 10.12, 6.42], [7.73, 7.88, 8.66], [7.18, 3.28, 6.14], [8.93, 10.46, 4.35], [9.17, 10.25, 8.41], [1.48, 7.07, 2.37], [6.92, 1.39, 1.07], [9.57, 7.44, 3.01], [5.35, 3.11, 9.32], [4.41, 7.41, 4.81]], "Si": [[8.78, 8.75, 7.81], [2.13, 5.39, 5.35], [3.97, 8.13, 6.47], [5.59, 1.68, 8.68], [4.27, 8.76, 1.29], [9.98, 2.63, 0.09], [10.61, 10.33, 4.74], [1.59, 2.63, 8.93], [3.49, 6.15, 10.57], [5.98, 6.25, 1.41], [8.88, 6.67, 1.75], [4.82, 8.88, 4.09], [7.5, 1.69, 6.41], [4.9, 0.54, 5.9], [7.16, 8.94, 2.12], [9.93, 4.05, 2.73], [5.55, 0.63, 0.83], [7.55, 9.72, 5.06], [1.11, 0.39, 0.01], [9.84, 5.26, 5.51], [4.74, 5.67, 4.3], [0.47, 7.46, 3.6], [3.47, 3.05, 4.47], [5.82, 4.71, 9.4], [2.13, 5.54, 2.44], [2.86, 5.49, 8.3], [10.09, 0.66, 7.51]], "Zr": [[2.64, 0.65, 2.98], [8.38, 1.26, 2.45], [1.04, 8.08, 6.48], [8.58, 3.76, 7.92], [3.22, 10.21, 8.92], [0.45, 7.64, 9.78], [0.42, 2.66, 5.72], [7.25, 4.3, 4.4], [6.94, 6.8, 7.06]]}}, "density": {"method": "The volume that VASP's r²SCAN+rVV10 gave after the learned potential's quench.", "known_error": "It was 4% from the measured density (root mean square) in 45 oxide glasses and dense films.", "g_per_cm3": 3.46}, "thermal_conductivity": {"method": "Calculated by the harmonic theory of Allen and Feldman, in r²SCAN+rVV10 without spin, by our plane-wave PAW DFT code. That relaxed the cell's atoms again at its volume, to 0.003 eV/Å, and found its force constants by perturbation theory, at 500 eV and Γ. They were interpolated to 4×4×4 wavevectors, with the long-ranged forces of the Born charges. A mode's diffusivity sums its couplings to the others by the heat flux, and we gave that sum's delta function a Gaussian's standard deviation of 1.6 meV, which is four spacings of the lower half of the modes. The modes have Bose–Einstein statistics, and the structure is frozen at every temperature. Anharmonicity, the long free paths of sound waves, any electrons' heat and a film's interfaces are left out.", "known_error": "It usually reads low, and it failed its check on films. For about 55 bulk oxide glasses at room temperature, it gave a median 0.8 of the measured value, and 0.65 to 1.1 for eight in ten. About a quarter of those were measured as diffusivities, which we multiplied by our own heat capacities. For 19 oxide and nitride films the median was 0.8 too, but that range was 0.5 to 1.6, and it predicted the changes between one laboratory's films no better than assuming none. In–Zn and In–Ga–Zn oxides read 0.45 to 0.75, and no oxide of Hf or Zr could be checked. Other temperatures are nearly unchecked, and the cold values can be much lower still, as Si₃N₄'s was at 100 K.", "at_300_k_w_per_m_k": 0.877, "along_x_y_and_z_at_300_k_w_per_m_k": [0.839, 0.92, 0.872], "by_temperature_w_per_m_k": {"100 K": 0.389, "150 K": 0.568, "200 K": 0.701, "250 K": 0.801, "300 K": 0.877, "400 K": 0.983, "500 K": 1.05, "600 K": 1.09}}, "dielectric_response": {"method": "Perturbation theory in r²SCAN+rVV10 by our DFT code, on a shifted 2×2×2 mesh, with the ions' part from the harmonic modes at Γ. One soft mode can dominate that part in a cell.", "known_error": "These weren't themselves checked against measurements. In 356 oxide cells both constants were a median 2% above those of a method in VASP, whose static constant erred by about 25% against measured oxides. That one was 1.6 to 1.8 times too high for five of nine films with much La or Zr, and only 0.4 to 0.6 of the four highest measured constants, those of Nb₂O₅, SrTa₂O₆, LaLuO₃ and a bismuth borate.", "electronic_dielectric_constant": 3.65, "static_dielectric_constant": 9.29, "mean_born_charges_e": {"N": -2.44, "O": -2.04, "Si": 3.39, "Zr": 4.52}}, "run_times": ["r²SCAN+rVV10 relaxation, perturbation theory with a field and Allen–Feldman sums in our DFT code (96 atoms): 370 s on 16 vCPUs (AMD EPYC)."]}